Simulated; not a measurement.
{"formula": "Hg2BeTe3", "space_group": "Cmc2_1", "property": "point defect", "of": {"defect": "La on Hg's site"}, "method": {"name": "DD-RSH-CAM supercell at one k-point, with the atoms held where r²SCAN+rVV10 left them after a search in PBEsol, and corrected for its size", "program": "VASP 6.6.1, with our DFT code for the band gap and the permittivities, and pydefect 0.10.1 for the correction", "known_error": "Seventeen donors' levels were 0.19 eV from measured ones on average, but the six deeper than 0.1 eV were 0.4 off and the worst 1.7."}, "notes": ["Charges from +1 to −1 were calculated, in a supercell of 48 atoms whose images lie 10.5 Å apart. There, at one mean-value k-point, away from Γ, VASP relaxed ten defect structures with PBEsol, and then, with r²SCAN+rVV10, the best at each charge that the defect held. A relaxation stops, often at its first step in the second functional, once it is predicted to gain under 4 meV more in the first or 8 meV in the second, and that gain is counted. One that runs out of steps may have up to 50 meV left. The size correction (after Kumagai and Oba) uses a static permittivity of 15.8 to 15.9 by axis.", "VASP then ran DD-RSH-CAM on two of the defect's structures and on the perfect cell, with the atoms held. Those are the states that were stable in r²SCAN or might become so, with any other spin that lay lowest in PBEsol but that neither of the two could hold, and the hybrid hasn't tested any other charge. The valence-band top is the perfect cell's highest level, moved by r²SCAN's step from its k-point to the true top, and the gap of 1.4 eV is DD-RSH-CAM's by our DFT code. These values leave out spin–orbit coupling, which narrows the ground state's gap by 0.25 eV. DD-RSH-CAM's share of exact exchange falls from 100% at short range to 10% at long range, which is the inverse of the crystal's electronic permittivity, and is half way between at 0.4 Å.", "Where La has a partly filled d or f shell, its levels are less sure, since its structures and spins come from semilocal functionals, and a hybrid too can misplace such a shell.", "The remaining notes are on the crystal's structure and ground state.", "Without spin–orbit coupling, a narrow gap in r²SCAN+rVV10 of a compound of Sb, Te, Hg or Tl can be too wide as well as too narrow.", "With spin–orbit coupling a gap in r²SCAN+rVV10 is usually too narrow, so it needn't be nearer the real one than the gap without."], "caution": "Some of these results are doubtful; see the notes after them.", "structure": {"cell": {"a": 13.102, "b": 7.596, "c": 7.195}, "sites": [["Hg", "8b", 0.1584, 0.1696, 0], ["Be", "4a", 0, 0.3459, 0.494], ["Te", "4a", 0, 0.3686, 0.8377], ["Te", "8b", 0.1506, 0.1866, 0.391]], "relaxed_in": "r²SCAN+rVV10", "starting_structure": "a calculated one from the Open Quantum Materials Database"}, "values": {"host_band_gap_eV": 1.43, "stable_charges": null, "transition_levels": [{"charges": "+1/-1", "above_valence_band_eV": null, "below_conduction_band_eV": null}]}, "ground_state": {"method": "r²SCAN+rVV10", "program": "our DFT code", "energy_above_hull_meV_per_atom": 13, "magnetic_order": "none"}, "notes_on_the_results": {"notes": ["As the Fermi level rises through the gap, the defect's charge seems to go from +1 to −1. (+1/−1) isn't settled: at a charge of 0, the search for a trapped electron found only one that has at most a quarter of its orbital on any one atom, and whose depth this method can't give. Whatever that state's energy, the charges +1 and −1 cross 1.23 eV above the valence-band top and 0.20 eV below the conduction-band bottom, so the donor level is at least that deep. The charge of −1 may not be stable at all, since the state at a charge of 0 may lie lower.", "Counting from the valence-band top, the study from r²SCAN+rVV10's energies, in HSE06's gap of 1.2 eV, has (+1/−1) unsettled at 1.05 eV.", "At a charge of +1, it has 6 Te at 3.01 to 3.40 Å, 2 Be at 3.20 to 3.60 Å and 2 Hg at 3.36 to 3.63 Å, where Hg had 4 Te at 2.82 Å (of which 1 Te is now 4.48 Å away), and lies 2.1 Å off the site. At a charge of −1, it has 1 Hg at 3.02 Å, 5 Te at 3.12 to 3.26 Å and 2 Be at 3.42 to 3.68 Å, where Hg had 4 Te at 2.82 Å (of which 1 Te is now 4.51 Å away), and lies 2.2 Å off the site, and one Hg atom has moved 0.8 Å away from the defect's site.", "At a charge of +1 and −1 it has moved so far that it is really an interstitial beside a vacancy. This La has its usual valence at a charge of +1, so at −1 the last electrons may be trapped on the host's atoms beside it. Only the nearest neighbours are listed, so longer bonds may be left out."]}, "run_times": {"this_property": ["Our DFT code, r²SCAN DFPT permittivity and Born charges with their ground state (12 atoms, 72 k-points, further k-points of its own for the field's response): 99 s on 16 vCPUs (AMD EPYC).", "Our DFT code, RPA@r²SCAN dielectric matrix at one q-point with its ground state (12 atoms, 2 k-points, 1,493 empty bands, 150 eV screening cutoff): 44 s on 16 vCPUs (AMD EPYC).", "Our DFT code, DD-RSH-CAM single point (12 atoms, 48 k-points): 4.5 min on 16 vCPUs (AMD EPYC).", "Our DFT code, DD-RSH-CAM's screened stand-in single point with band energies (12 atoms, 48 k-points, bands at 1 k-point): 4.2 min on 16 vCPUs (AMD EPYC).", "Our DFT code, r²SCAN single point, 2 runs (12 atoms): 13 s (36 k-points) and 36 s (120 k-points) on 4 vCPUs (AMD EPYC).", "Our DFT code, r²SCAN single point with band energies (12 atoms, 72 k-points, bands at 76 k-points): 22 s on 16 vCPUs (Intel Xeon).", "Our DFT code, r²SCAN single point with band energies, 2 runs (12 atoms, bands at 4 k-points): 16 s (64 k-points) and 22 s (72 k-points) on 4 vCPUs.", "Our DFT code, HSE06 single point with band energies (12 atoms, 48 k-points, bands at 1 k-point): 4.3 min on 16 vCPUs (AMD EPYC).", "Our DFT code, r²SCAN DFPT Γ-point phonons, permittivity and Born charges with their ground state (12 atoms, 72 k-points, further k-points of its own for the field's response): 1.9 min on 16 vCPUs (AMD EPYC).", "pydefect, finite-size charge corrections, 14 runs: 2 to 5 s each on 4 vCPUs (AMD EPYC), summing to 34 s.", "Its runs, timed or not, include those on the perfect crystal, and the semilocal search for the defect's structures."]}}